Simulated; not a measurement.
{"title": "The residual resistivity of Ti3Al (D019) with a long-range order of 0.75", "composition, at.%": {"Ti": 75.0, "Al": 25.0}, "the perfect crystal": "Ti3Al (D019), P6_3/mmc (194)", "series": ["The residual resistivity of Ti3Al (D019) as it loses its order", "The residual resistivity of aluminides with a long-range order of about 0.75"], "method": "The Kubo–Greenwood formula, summed by our own script on the levels and velocities of plane-wave PAW DFT in VASP 6.6.1, in r²SCAN, PBEsol and LDA, all on structures that PBEsol relaxed at 400 eV on 2×2×2 k-points. Each method has one self-consistent run on each cell, on 8 other inequivalent k-points, at 400 eV, with a Gaussian smearing of 0.1 eV and the PBE PAW datasets Al and Ti_pv. The runs have no spin, and no moments were tried. The perfect crystal was run without spin, though r²SCAN gives it moments in some of our other runs. A periodic cell conducts perfectly by itself, so each one's conductivity, as a mean over directions, was summed with an added scattering rate η of 0.1 to 0.5 eV (a Lorentzian's half width), and fitted to 1/(ρ + aη) + cη. The result is the cells' mean ρ, and the extrapolation is our own. The atoms are at rest, so it leaves out phonons, as well as grain boundaries, surfaces, spin–orbit coupling and localisation beyond the cell.", "structures found by": "Three supercells of different shapes each had 144 Ti and 48 Al sites. In each, 9 random atoms of each element swapped places. The long-range order is 1 less the shares of each element's sites that hold the other, so that 0 is random. Each cell was shaken and relaxed on the learned potential PET-MAD, and PBEsol then relaxed its atoms and its cell. The disorder is frozen in, and wasn't annealed. We didn't calculate whether the crystal would hold so much, or would hold it in this form, so a real film may instead have other defects, clusters or a second phase.", "our tests": "We compared about 680 of our results with about 3 defects for each 100 sites, in PBEsol, with the dilute limit by another method and program, which they needn't match exactly. In hosts with ample carriers, about 530 defects with no spin gave a median of 0.99 times that limit, with four fifths between 0.78 and 1.22 times, and all between 0.3 and 2.5. Another 70 weak scatterers, whose limit is under 5 µΩ·cm, gave 0.8 to 2.3 times, and 34 that were run with spin 0.2 to 1.9. In semimetals and other hosts with few carriers, 46 gave 0.1 to 3.3 times. That leaves out the cases that we call unresolved and ten whose guests lay in another place, and no larger amount was compared. The functionals share these errors, so their spread is no bound on them.", "lab check": "This method narrowly passed its lab check on crystals. r²SCAN (or PBEsol, for three with moments) was off by a factor of 1.32 on average, where our limit for passing is 1.35, against the measured residual resistivities of 21 crystals with 2 to 26% of vacancies or solutes. It gave 0.6 to 1.3 times the measured value, but 3.5 times for one nitride whose perfect crystal is unstable. It put in the right order all ten pairs that differ only in amount, and whose measured values differ by over 20%. None had interstitials or exchanged atoms, and none was of NiAl, TiN, Ru, Mo, Rh or Ir.", "doubts": ["These cells have no spin, though r²SCAN gives their host or guest moments in some of our other runs. So r²SCAN's value may not be for its own lowest state.", "Some of these results are doubtful; see the notes after them."], "results": {"r²SCAN": {"the residual resistivity, in µΩ·cm": 202, "the same from each cell alone, µΩ·cm": [207, 197, 203], "the same from η of 0.2 to 0.6 eV, µΩ·cm": 200, "the same for the perfect crystal, which should give zero, µΩ·cm": 59.3, "states at the Fermi level, per eV and atom": 0.66, "the perfect crystal's states there": 0.5, "energy over the perfect crystal, eV per atom": 0.047}, "PBEsol": {"the residual resistivity, in µΩ·cm": 187, "the same from each cell alone, µΩ·cm": [192, 183, 187], "the same from η of 0.2 to 0.6 eV, µΩ·cm": 184, "the same for the perfect crystal, which should give zero, µΩ·cm": 73.4, "states at the Fermi level, per eV and atom": 0.77, "the perfect crystal's states there": 0.56, "energy over the perfect crystal, eV per atom": 0.046}, "LDA": {"the residual resistivity, in µΩ·cm": 183, "the same from each cell alone, µΩ·cm": [187, 179, 184], "the same from η of 0.2 to 0.6 eV, µΩ·cm": 180, "the same for the perfect crystal, which should give zero, µΩ·cm": 75.4, "states at the Fermi level, per eV and atom": 0.79, "the perfect crystal's states there": 0.56, "energy over the perfect crystal, eV per atom": 0.048}}, "the methods' range, as % of their mean": 10, "the relaxed cells, in PBEsol": {"density, g/cm³": 4.36, "the perfect crystal's density, g/cm³": 4.38, "swelling over the perfect crystal with as many sites, % by volume (unsure by 0.5 points or more)": 0.5, "the largest principal strain of any cell against the perfect crystal, at equal volumes, % (unsure by up to 2 points)": 0.5, "rms move of the atoms from their sites, Å": 0.05, "shortest and typical distance from an atom of the first element to the nearest of the second, Å": {"Al–Al": [2.77, 2.85], "Al–Ti": [2.76, 2.8], "Ti–Ti": [2.72, 2.8]}}, "the first cell": {"vectors, Å": [[5.724, 9.888, 9.204], [5.709, -9.882, 9.206], [11.412, 0.01, -9.192]], "atoms, Å": [["Al", 14.27, -1.65, -1.14], ["Al", 15.68, -5.78, 1.18], ["Al", 17.1, -6.58, 3.47], ["Al", 2.82, 1.7, 1.15], ["Al", 11.41, -3.31, 1.16], ["Al", 8.58, -1.62, 8.08], ["Al", 11.44, -3.29, 5.77], ["Al", 10.04, -4.09, 12.66], ["Al", 8.63, -1.62, 12.67], ["Al", 11.44, -3.28, 10.39], ["Al", 11.43, -6.58, 8.07], ["Al", 5.67, 1.69, 1.16], ["Al", 8.57, 1.68, 1.17], ["Al", 5.68, 1.68, 5.75], ["Al", 5.7, 3.29, 8.03], ["Al", 8.56, 1.66, 5.75], ["Al", 18.61, -0.84, 5.78], ["Al", 19.98, -1.65, 8.06], ["Al", 5.7, 6.59, 5.73], ["Al", 17.17, -3.3, 1.17], ["Al", 14.3, -1.65, 8.09], ["Al", 17.18, -3.33, 5.77], ["Al", 15.69, -5.8, 5.73], ["Al", 11.42, 3.28, -1.15], ["Al", 14.24, 1.69, -3.45], ["Al", 11.43, 3.29, 3.46], ["Al", 14.27, 1.63, 1.15], ["Al", 11.41, 3.33, 8.06], ["Al", 11.44, 3.36, 12.66], ["Al", 14.26, 1.67, 10.37], ["Al", 5.7, -6.57, 8.06], ["Al", 8.57, -8.22, 5.76], ["Al", 15.7, -0.83, 10.36], ["Al", 14.27, -1.63, 12.66], ["Al", 11.41, 6.57, 1.16], ["Al", 12.84, 5.78, 8.04], ["Al", 8.58, 8.26, 8.05], ["Al", 11.42, 6.59, 5.77], ["Al", 5.68, -1.57, 3.45], ["Al", 2.85, -1.62, 3.45], ["Al", 5.71, -3.25, 1.14], ["Al", 17.16, 3.27, 8.08], ["Al", 20.04, 1.68, 5.78], ["Al", 11.43, -6.59, 3.47], ["Al", 14.29, -8.25, 1.15], ["Al", 14.25, 8.22, 3.43], ["Al", 17.11, 6.61, 1.15], ["Al", 11.4, -3.3, -3.44], ["Ti", 5.71, -1.68, 8.06], ["Ti", 12.86, -0.83, -3.44], ["Ti", 4.26, -0.83, 5.77], ["Ti", 15.74, -4.09, -1.13], ["Ti", 7.16, -4.08, 8.01], ["Ti", 14.24, -3.27, -3.42], ["Ti", 5.75, -3.24, 5.7], ["Ti", 2.77, 3.35, 3.45], ["Ti", 7.07, -5.75, 10.34], ["Ti", 12.87, 0.87, -5.75], ["Ti", 4.25, 0.96, 3.44], ["Ti", 17.08, -8.2, 1.17], ["Ti", 11.37, -1.67, 3.46], ["Ti", 7.12, -0.79, 1.16], ["Ti", 9.94, -0.83, 1.17], ["Ti", 10.0, -4.11, 3.46], ["Ti", 12.81, -4.09, 3.47], ["Ti", 8.57, -3.26, 1.13], ["Ti", 8.52, -1.65, 3.52], ["Ti", 11.43, -1.66, 8.07], ["Ti", 7.12, -0.82, 5.8], ["Ti", 9.97, -0.82, 5.77], ["Ti", 10.04, -4.1, 8.12], ["Ti", 12.84, -4.09, 8.1], ["Ti", 8.62, -3.29, 5.78], ["Ti", 11.42, -1.64, 12.66], ["Ti", 7.19, -0.82, 10.4], ["Ti", 10.02, -0.76, 10.34], ["Ti", 7.12, 5.75, 3.46], ["Ti", 8.6, -3.25, 10.35], ["Ti", 8.62, 3.28, -1.18], ["Ti", 10.04, -5.77, 5.77], ["Ti", 12.86, -5.75, 5.77], ["Ti", 7.12, 0.88, -1.13], ["Ti", 9.99, 0.8, -1.1], ["Ti", 11.42, -8.2, 5.8], ["Ti", 8.57, 1.56, -3.4], ["Ti", 8.61, 3.32, 3.46], ["Ti", 9.99, -5.76, 10.39], ["Ti", 7.17, 4.08, 1.15], ["Ti", 7.1, 0.92, 3.44], ["Ti", 9.93, 0.84, 3.46], ["Ti", 5.75, 3.32, 3.45], ["Ti", 8.61, 3.3, 8.09], ["Ti", 4.28, 4.11, 5.72], ["Ti", 7.16, 4.07, 5.76], ["Ti", 7.16, 0.86, 8.05], ["Ti", 9.95, 0.86, 8.04], ["Ti", 8.6, 3.32, 12.68], ["Ti", 15.7, 4.11, 1.15], ["Ti", 7.11, 4.14, 10.34], ["Ti", 18.6, 0.85, 3.47], ["Ti", 10.03, 0.89, 12.62], ["Ti", 17.12, 1.64, 1.11], ["Ti", 17.14, 3.25, 3.45], ["Ti", 8.54, 1.69, 10.38], ["Ti", 5.72, 8.2, 8.04], ["Ti", 9.99, -0.75, 14.97], ["Ti", 15.71, 5.78, -1.19], ["Ti", 7.11, 5.79, 8.03], ["Ti", 19.97, -3.25, 5.76], ["Ti", 17.21, -1.7, 3.46], ["Ti", 12.87, -0.86, 1.17], ["Ti", 15.69, -0.88, 1.18], ["Ti", 15.77, -4.1, 3.46], ["Ti", 18.64, -4.11, 3.43], ["Ti", 14.26, -3.31, 1.15], ["Ti", 14.32, -1.66, 3.51], ["Ti", 17.14, -1.7, 8.06], ["Ti", 12.88, -0.84, 5.78], ["Ti", 15.77, -0.86, 5.82], ["Ti", 15.76, -4.15, 8.03], ["Ti", 12.85, 5.75, -1.07], ["Ti", 14.29, -3.31, 5.78], ["Ti", 14.22, 3.28, -1.12], ["Ti", 12.79, 4.14, -3.42], ["Ti", 12.88, 0.83, -1.16], ["Ti", 15.66, 0.86, -1.14], ["Ti", 11.36, 1.65, -3.45], ["Ti", 14.27, 3.29, 3.44], ["Ti", 10.04, 4.09, 1.11], ["Ti", 12.82, 4.08, 1.17], ["Ti", 12.84, 0.83, 3.44], ["Ti", 15.71, 0.79, 3.43], ["Ti", 11.43, 1.66, 1.16], ["Ti", 14.28, 3.3, 8.06], ["Ti", 9.99, 4.08, 5.74], ["Ti", 12.83, 4.1, 5.74], ["Ti", 12.83, 0.88, 8.04], ["Ti", 15.67, 0.84, 8.07], ["Ti", 11.43, 1.68, 5.76], ["Ti", 14.32, 1.62, 5.71], ["Ti", 8.57, -6.61, 3.46], ["Ti", 9.99, 4.14, 10.4], ["Ti", 12.83, 4.16, 10.36], ["Ti", 12.85, 0.88, 12.68], ["Ti", 15.69, 0.84, 12.66], ["Ti", 11.44, 1.74, 10.35], ["Ti", 8.53, -6.57, 8.04], ["Ti", 4.32, -5.72, 5.8], ["Ti", 7.13, -5.76, 5.75], ["Ti", 7.16, -9.01, 8.06], ["Ti", 4.25, 0.88, -1.14], ["Ti", 11.43, 1.73, 14.96], ["Ti", 11.4, 8.19, 3.47], ["Ti", 12.89, -0.78, 10.36], ["Ti", 10.03, 5.74, 3.48], ["Ti", 12.81, 5.79, 3.49], ["Ti", 14.31, -3.28, 10.38], ["Ti", 5.73, -1.65, -1.13], ["Ti", 12.86, -0.82, 14.97], ["Ti", 9.96, 9.06, 5.72], ["Ti", 10.0, 5.77, 8.06], ["Ti", 8.56, 6.62, 5.75], ["Ti", 1.44, -0.81, 1.14], ["Ti", 4.26, -0.83, 1.13], ["Ti", 4.3, -4.03, 3.46], ["Ti", 7.13, -4.06, 3.4], ["Ti", 8.53, 6.64, 10.32], ["Ti", 14.29, -6.62, -1.15], ["Ti", 15.75, 4.1, 5.77], ["Ti", 18.54, 4.09, 5.76], ["Ti", 18.64, 0.84, 8.07], ["Ti", 21.46, 0.83, 8.07], ["Ti", 17.16, 1.61, 5.79], ["Ti", 14.28, -6.64, 3.46], ["Ti", 10.03, -5.82, 1.16], ["Ti", 12.84, -5.78, 1.16], ["Ti", 12.87, -9.04, 3.47], ["Ti", 9.98, 0.75, -5.72], ["Ti", 17.18, 1.65, 10.38], ["Ti", 11.41, -1.68, -5.75], ["Ti", 18.55, -0.83, 10.33], ["Ti", 15.65, 9.04, 1.16], ["Ti", 15.72, 5.78, 3.44], ["Ti", 18.54, 5.8, 3.46], ["Ti", 14.26, 6.61, 1.15], ["Ti", 11.4, -1.69, -1.13], ["Ti", 7.11, -0.8, -3.49], ["Ti", 9.99, -0.87, -3.45], ["Ti", 9.97, -4.13, -1.15], ["Ti", 12.79, -4.12, -1.15], ["Ti", 14.26, 6.62, 5.76], ["Ti", 8.53, -1.57, -1.2]]}, "notes_on_the_results": {"doubts": ["The perfect crystal should give zero, but gives 59 µΩ·cm in r²SCAN, 73 µΩ·cm in PBEsol and 75 µΩ·cm in LDA, as the fit can take low transitions between a crystal's own bands for scattering. But these cells' spectrum in PBEsol is flat on average up to 0.3 eV, and each method's value is within 10% of what its lowest 0.05 eV gives with no fit, so the fit probably doesn't err so here.", "The perfect crystal has few or slow carriers, which so few k-points sample poorly, so with few or weak defects the value may be off severalfold."]}, "run_times": ["relaxations with the learned potential PET-MAD, and not DFT, 4 runs (192 atoms): 23 to 31 s each on 4 vCPUs (AMD EPYC).", "PBEsol relaxation, in VASP, 6 runs (192 atoms): 507 to 2,506 s each on 32 vCPUs (AMD EPYC, Intel Xeon).", "r²SCAN single point with optical matrix elements, in VASP, 6 runs (192 atoms): 2,244 to 5,019 s each on 32 vCPUs (AMD EPYC, Intel Xeon).", "PBEsol single point with optical matrix elements, in VASP, 6 runs (192 atoms): 1,507 to 4,231 s each on 32 vCPUs (AMD EPYC, Intel Xeon).", "LDA single point with optical matrix elements, in VASP, 6 runs (192 atoms): 1,901 to 3,171 s each on 32 vCPUs (AMD EPYC, Intel Xeon)."]}